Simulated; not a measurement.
{"material": "Fm-3m Ni(100) on P4/mmm MnPd(001)", "family": "joints between two conductors", "design": {"substrate": "MnPd", "film": "Ni", "fit": 1}, "method": "One abrupt interface between two stoichiometric slabs in vacuum, at 0 K, with the film strained to the substrate. Indices are on the axes of each space group's standard setting. Each crystal was relaxed beforehand in r²SCAN+rVV10 in VASP. The learned potential PET-MAD ranked its faces and endings, and with D3 chose the arrangement, and but for magnetic metals and some other magnets set the film's thinning and inner displacements and each slab's far face, which DFT holds as they are. r²SCAN+rVV10 in our DFT code (PAW, 480 eV, dipole correction) relaxed up to 6 Å on each side of the interface, and the same atoms of each slab alone, for up to three pairs of endings. The values are those of the pair with the highest work of separation less the cost of its two cuts, which is the potential's less what the bare slabs gain in DFT.", "check_against_measurements": {"summary": "The works were compared with published values for 30 pairs. The 6 pairs of solid elements, whose values rest on estimated surface energies, were 0.27 J/m² off (root mean square), but the 24 of a metal on a carbide, nitride or boride, mostly measured as liquid drops and then raised by 28% (the median by which the solid metals' calculated surface energies exceed their liquids' measured surface tensions), were 1.3 J/m² too high on average, and their differences hardly beat predicting none (1.15 against 1.26 J/m²). The work functions of 41 faces, nearly all of elements, were 0.31 eV off, and 0.11 eV too low on average. Works between other compounds, and the distance, are unchecked. About a fifth of the library was added after this comparison: most of its magnets, ordered alloys and semimetals, every crystal of over 24 atoms, and those with Pr, Nd or a noble gas.", "properties": {"work of separation": {"bar": "missed, with an error in a change of 1.18 J/m², against a bar of 0.45 and 1.44 for predicting no change", "least_change_taken_as_resolved": "1.45 J/m²"}, "contact potential": {"bar": "missed, with an error in a change of 0.41 eV, against a bar of 0.30 and 0.82 for predicting no change", "least_change_taken_as_resolved": "0.45 eV"}}}, "warnings": ["r²SCAN often makes a magnetic metal's moments too large, as it may MnPd's.", "Only one relative direction of the two magnets' spins was tried.", "Nothing tests how far the two crystals would react in time, or whether this interface could be grown. Other faces, endings or oxygen contents can give very different values."], "substrate": {"formula": "MnPd", "space_group": "P4/mmm", "lattice_lengths_A": [2.842, 2.842, 3.6], "face": "(001)", "cells_in_the_ending": 1, "outer_planes_before_relaxing": "Mn₂, Pd₂ at 1.8 Å", "on_the_relaxed_bare_face": "each element's outermost atom lies at a depth of 0.0 Å for Mn and 1.8 Å for Pd", "bare_work_function_eV": 4.36}, "film": {"formula": "Ni", "space_group": "Fm-3m", "lattice_lengths_A": [3.469, 3.469, 3.469], "face": "(100)", "cells_in_the_ending": 1, "outer_planes_before_relaxing": "Ni, Ni at 1.7 Å", "note": "The lattice lengths are the unstrained crystal's, and the bare levels the strained film's.", "bare_work_function_eV": 4.96}, "fit": "5 cells of Ni(100) on 2 of MnPd(001), with [031] along [010], in 32.3 Å² and 67 atoms; the film is strained by +3.6% and +3.6% in the plane and −4.0% along its normal", "values": {"work_of_separation_J_per_m2": 4.09, "shortest_distance_across_A": 2.36, "contact_potential_eV": 0.6}, "standard_errors": {}, "definitions": {"work_of_separation_J_per_m2": "The energy to part the interface into two relaxed slabs, with the film still strained.", "shortest_distance_across_A": "The shortest distance between an atom of the substrate and one of the film.", "contact_potential_eV": "The film's work function less the substrate's, on the bare faces that join."}, "search": ["the learned potential PET-MAD, with D3's dispersion, relaxed 32 placings of 2 pairs of endings, and has a work of separation of 6.25 J/m² for this one", "MnPd ends, before relaxing and in one cell of its face, in Mn₂, Pd₂ at 1.8 Å", "the potential has no spin, and was given V in place of Mn", "in the search, magnetic MnPd kept its bulk's structure throughout", "in the search, ferromagnetic Ni kept its bulk's structure throughout"], "other_endings": [], "bonding": "shortest distance across 2.36 Å (Ni–Mn, the film's atom first); contacts within 1.17 times their covalent radii and 0.7 Å of both atoms' shortest: Ni–Mn 49.5 per nm² at 2.36–3.01 Å", "magnetism": ["bulk MnPd is antiferromagnetic, with 4.1 µB on Mn, which came lowest from 6 collinear starts in VASP's r²SCAN before it was relaxed, by 89 meV for each magnetic atom; longer and non-collinear orders weren't tried, and the real crystal's may differ", "in our DFT code's spheres, which differ from VASP's, its magnetic atoms nearest the interface have 3.8 to 3.9 µB on Mn, against 4.3 µB on Mn at the bare face; inside the slab they have 4.1 µB on Mn", "MnPd's cells are counted as magnetic ones, and its slab's moments needn't cancel", "with spins started as in the bulk, the joined cell has 24.4 µB, and its parts 26.4"], "moments_of_the_structures_atoms_bohr_magnetons": [-0.0, -0.0, 4.11, -4.11, -0.0, 0.0, 4.11, -4.11, 0.0, -0.0, 4.06, -4.06, -0.02, 0.07, 3.8, -3.92, 0.0, 0.0, 4.11, -4.11, -0.0, -0.0, 4.11, -4.11, 0.0, 0.0, 4.06, -4.06, -0.02, -0.1, 3.8, -3.92, 0.88, 0.83, 0.82, 0.8, 0.83, 0.8, 0.46, 0.88, 0.83, 0.82, 0.81, 0.83, 0.79, 0.46, 0.88, 0.83, 0.82, 0.81, 0.82, 0.8, 0.46, 0.88, 0.83, 0.81, 0.81, 0.83, 0.8, 0.55, 0.88, 0.83, 0.81, 0.8, 0.83, 0.8, 0.55], "structure": {"cell_A": [[4.019, 4.019, 0.0], [-4.019, 4.019, 0.0], [0.0, 0.0, 38.4]], "symbols": "Pd Pd Mn Mn Pd Pd Mn Mn Pd Pd Mn Mn Pd Pd Mn Mn Pd Pd Mn Mn Pd Pd Mn Mn Pd Pd Mn Mn Pd Pd Mn Mn Ni Ni Ni Ni Ni Ni Ni Ni Ni Ni Ni Ni Ni Ni Ni Ni Ni Ni Ni Ni Ni Ni Ni Ni Ni Ni Ni Ni Ni Ni Ni Ni Ni Ni Ni", "substrate_atoms": 32, "positions_from_the_learned_potential_A": [[-2.01, 4.02, 6.95], [0.0, 2.01, 6.95], [0.0, 0.0, 8.75], [2.01, 2.01, 8.75], [-2.01, 4.02, 10.55], [0.0, 2.01, 10.55], [0.0, 0.0, 12.35], [2.01, 2.01, 12.35], [-2.01, 4.02, 14.15], [0.0, 2.01, 14.15], [0.0, 0.0, 15.95], [2.01, 2.01, 15.95], [-2.01, 4.02, 17.75], [0.0, 2.01, 17.75], [0.0, 0.0, 19.55], [2.01, 2.01, 19.55], [2.01, 4.02, 6.95], [0.0, 6.03, 6.95], [0.0, 4.02, 8.75], [2.01, 6.03, 8.75], [2.01, 4.02, 10.55], [0.0, 6.03, 10.55], [0.0, 4.02, 12.35], [2.01, 6.03, 12.35], [2.01, 4.02, 14.15], [0.0, 6.03, 14.15], [0.0, 4.02, 15.95], [2.01, 6.03, 15.95], [2.01, 4.02, 17.75], [0.0, 6.03, 17.75], [0.0, 4.02, 19.55], [2.01, 6.03, 19.55], [-1.21, 2.42, 31.45], [-0.4, 0.81, 29.79], [-1.21, 2.42, 28.12], [-0.4, 0.81, 26.46], [-1.21, 2.42, 24.79], [-0.4, 0.81, 23.13], [-1.21, 2.42, 21.46], [1.2, 1.62, 31.45], [-2.01, 4.03, 29.79], [1.2, 1.62, 28.12], [-2.01, 4.03, 26.46], [1.2, 1.62, 24.79], [-2.01, 4.03, 23.13], [1.2, 1.62, 21.46], [2.01, 4.03, 31.45], [-1.21, 6.44, 29.79], [2.01, 4.03, 28.12], [-1.21, 6.44, 26.46], [2.01, 4.03, 24.79], [-1.21, 6.44, 23.13], [2.01, 4.03, 21.46], [0.4, 7.24, 31.45], [1.2, 5.64, 29.79], [0.4, 7.24, 28.12], [1.2, 5.64, 26.46], [0.4, 7.24, 24.79], [1.2, 5.64, 23.13], [0.4, 7.24, 21.46], [-0.4, 4.83, 31.45], [0.4, 3.22, 29.79], [-0.4, 4.83, 28.12], [0.4, 3.22, 26.46], [-0.4, 4.83, 24.79], [0.4, 3.22, 23.13], [-0.4, 4.83, 21.46]], "relaxed_positions_A": [[-2.01, 4.02, 6.95], [0.0, 2.01, 6.95], [0.0, 0.0, 8.75], [2.01, 2.01, 8.75], [-2.01, 4.02, 10.55], [0.0, 2.01, 10.55], [0.0, 0.0, 12.35], [2.01, 2.01, 12.35], [-2.01, 4.02, 14.15], [0.0, 2.01, 14.15], [0.01, -0.01, 15.95], [2.0, 2.0, 15.95], [-2.01, 4.02, 17.84], [0.0, 2.01, 17.66], [-0.07, 0.44, 19.68], [2.43, 2.07, 19.65], [2.01, 4.02, 6.95], [0.0, 6.03, 6.95], [0.0, 4.02, 8.75], [2.01, 6.03, 8.75], [2.01, 4.02, 10.55], [0.0, 6.03, 10.55], [0.0, 4.02, 12.35], [2.01, 6.03, 12.35], [2.01, 4.02, 14.15], [0.0, 6.03, 14.15], [-0.01, 4.03, 15.95], [2.02, 6.04, 15.95], [2.01, 4.02, 17.78], [0.0, 6.03, 17.66], [0.07, 3.58, 19.69], [1.59, 5.97, 19.65], [-1.21, 2.41, 31.51], [-0.4, 0.8, 29.85], [-1.21, 2.41, 28.18], [-0.4, 0.8, 26.52], [-1.2, 2.41, 24.85], [-0.43, 0.77, 23.21], [-1.14, 2.43, 21.6], [1.21, 1.61, 31.51], [-2.01, 4.02, 29.85], [1.21, 1.61, 28.18], [-2.01, 4.02, 26.52], [1.2, 1.61, 24.85], [-2.01, 4.02, 23.21], [1.14, 1.59, 21.59], [2.01, 4.02, 31.51], [-1.21, 6.43, 29.85], [2.01, 4.02, 28.18], [-1.21, 6.43, 26.52], [2.01, 4.02, 24.89], [-1.24, 6.47, 23.2], [2.01, 4.02, 21.39], [0.4, 7.23, 31.51], [1.21, 5.63, 29.85], [0.4, 7.23, 28.18], [1.21, 5.63, 26.52], [0.41, 7.23, 24.85], [1.24, 5.59, 23.2], [0.41, 7.19, 21.6], [-0.4, 4.82, 31.51], [0.4, 3.22, 29.85], [-0.4, 4.82, 28.18], [0.4, 3.22, 26.52], [-0.41, 4.83, 24.85], [0.43, 3.25, 23.21], [-0.41, 4.87, 21.6]], "largest_force_eV_per_A": 0.032}, "run_times": ["structure search with the learned potential PET-MAD and D3 (67 atoms): 76 s on 16 vCPUs (AMD EPYC).", "r²SCAN+rVV10 relaxation of a slab in our DFT code, 3 runs (32 to 67 atoms): 48 to 1,443 s each on 16 vCPUs (AMD EPYC, Intel Xeon).", "r²SCAN+rVV10 single point of a slab in our DFT code, 3 runs (32 to 67 atoms): 44 to 534 s each on 16 vCPUs (AMD EPYC, Intel Xeon)."]}